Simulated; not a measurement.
{"formula": "Ru2GaSn", "space_group": "P4/mmm", "property": "Bader charges", "method": {"name": "r²SCAN, with Bader's analysis of the density", "program": "our DFT code", "known_error": "In our tests on over 100 crystals, our DFT code's and VASP's mean charges of an element differed by 0.01 e in the median, and by about 0.3 e at most, in perchlorates, where our DFT code's match a calculation with all the electrons."}, "notes": ["A Bader charge is not an oxidation state: in a salt it's usually smaller, and in an alloy it also counts how the atoms share the space.", "Our own script averages the atoms' charges, and gives any maximum of the density on a bond between two like atoms of a non-metal or metalloid to those atoms.", "Electrons between the atoms, as in an electride, count as an atom's unless the density has a maximum there.", "The values leave out spin–orbit coupling."], "values": {"mean_charges_e": {"Ru": -0.64, "Ga": 0.55, "Sn": 0.72}, "mean_basin_volumes_Å3": {"Ru": 16.9, "Ga": 11.8, "Sn": 14.3}}, "structure": {"cell": {"a": 4.384, "c": 3.119}, "sites": [["Ru", "2e", 0, 0.5, 0.5], ["Ga", "1a", 0, 0, 0], ["Sn", "1c", 0.5, 0.5, 0]], "relaxed_in": "r²SCAN", "starting_structure": "a calculated one from the Alexandria database"}, "ground_state": {"method": "r²SCAN", "program": "our DFT code", "energy_above_hull_meV_per_atom": 39, "magnetic_order": "none"}, "notes_on_the_results": {"notes": ["The remaining notes are on the crystal's structure and ground state.", "Another structure of this formula, one built by analogy with a form of Ru₂GaGe, in space group Fm-3m, lies 18 meV per atom below the crystal."]}, "run_times": {"this_property": ["Our DFT code, r²SCAN single point with Bader charges (4 atoms, 3,388 k-points): 16 s on 4 vCPUs (Intel Xeon)."]}}